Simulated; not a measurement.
{"formula": "ZnAs2O4", "space_group": "P2_1/c", "property": "one free layer's structure and bands, and the energy to peel it off the crystal", "method": {"name": "r²SCAN+rVV10, with HSE06 for the gap that is marked so", "program": "dft", "known_error": "In our tests its exfoliation energies lay within the wide scatter of measurements for three crystals and 35% under the one measurement for a fourth, the gaps of 11 monolayers were on average a fifth narrower than tunnelling spectra give on a substrate (which itself narrows them), and the ionisation energies of three dichalcogenides were within 0.15 eV of the usual values on a substrate, so that with the narrow gaps their affinities came out 0.4 to 0.6 eV too large, while wide-gap BN's ionisation energy was 1.5 eV too small. Those tests were all without HSE06."}, "notes": ["X lies along the layer's a, and Y along its b.", "Here k is in the reciprocal vectors of the layer's cell.", "The layer's values leave out spin–orbit coupling.", "The layer was relaxed with about 14 Å of vacuum between its images, keeping its symmetry, and wasn't tested for distortions or unstable vibrations. Its cell is converged to about 0.3% by its stress, with any steps made between relaxations in fixed cells.", "The space group and the ground state are the bulk crystal's, as are the sizes of the errors in the later notes, though their warnings about the method hold for the layer too.", "The remaining notes are on the crystal's structure and ground state.", "The gap in r²SCAN+rVV10 is typically 20 to 30% too narrow, by our tests."], "caution": "Some of these results are doubtful; see the notes after them.", "structure": {"free_layer": {"layer_group_in_its_standard_setting": "p2_111", "cell": {"a": 4.53, "b": 5.011, "gamma": 90.0}, "columns": ["element", "x", "y", "height_Å"], "atoms": [["Zn", 0.7444, 0.0666, -0.019], ["Zn", 0.2556, 0.5666, 0.019], ["As", 0.5248, 0.7776, -2.78], ["As", 0.0225, 0.3393, -2.727], ["As", 0.9775, 0.8393, 2.727], ["As", 0.4752, 0.2776, 2.78], ["O", 0.9083, 0.6846, -2.871], ["O", 0.4065, 0.4326, -2.794], ["O", 0.493, 0.8223, -1.034], ["O", 0.0016, 0.3145, -0.977], ["O", 0.9984, 0.8145, 0.977], ["O", 0.507, 0.3223, 1.034], ["O", 0.5935, 0.9326, 2.794], ["O", 0.0917, 0.1846, 2.871]], "relaxed_in": "r²SCAN+rVV10"}, "bulk_crystal": {"cell": {"a": 4.531, "b": 4.989, "c": 17.469, "beta": 91.07}, "sites": [["Zn", "4e", 0.2452, 0.0122, 0.2487], ["As", "4e", 0.0094, 0.7267, 0.0906], ["As", "4e", 0.4926, 0.7175, 0.9068], ["O", "4e", 0.0093, 0.2346, 0.8091], ["O", "4e", 0.1097, 0.6204, 0.9117], ["O", "4e", 0.3915, 0.6295, 0.0836], ["O", "4e", 0.496, 0.2372, 0.6936]], "relaxed_in": "r²SCAN+rVV10", "starting_structure": "a measured one from the Crystallography Open Database"}}, "values": {"exfoliation_energy_meV_per_Å2": 22.6, "exfoliation_energy_meV_per_atom": 36, "layer_band_gap_eV": 4.19, "layer_gap_is_direct": false, "layer_least_direct_gap_eV": 4.43, "layer_valence_top_at": "a point 0.2 of the way from Γ to Y", "layer_conduction_bottom_at": "a point near k = (0.35, 0.46)", "layer_band_gap_hse06_eV": 5.08, "layer_ionisation_energy_eV": 6.23, "layer_electron_affinity_eV": 2.04, "layer_magnetic_order": "none", "layer_thickness_between_outermost_nuclei_Å": 5.74, "layer_strain_when_freed_percent": {"least": 0.0, "greatest": 0.4}, "layer_spacing_in_the_crystal_Å": 8.73, "shortest_contact_between_layers_Å": 3.16}, "ground_state": {"method": "r²SCAN+rVV10", "program": "dft", "energy_above_hull_meV_per_atom": 0, "magnetic_order": "none"}, "notes_on_the_results": {"notes": ["Where the edges lie is less sure than the gap, since other valleys may come close.", "In HSE06, by the DFT code, at the same positions and without spin–orbit coupling, the layer's gap is 5.08 eV, indirect by 0.26 eV. The crystal's gap in HSE06 is 4.84 eV.", "The shortest contact between the crystal's layers is As–O, which may be partly a chemical bond, unlike those in the van der Waals crystals of our tests.", "The remaining notes are on the crystal's structure and ground state.", "An estimate puts this formula's other structure higher. It rests on a stored DFT result in the DFT code's r²SCAN+D4, shifted by a fit to the scale of the DFT code's r²SCAN+rVV10. Only the shift depends on a structure that a learned potential relaxed."]}, "run_times": {"this_property": ["r²SCAN+rVV10 single point, 8 runs (28 atoms, 50 k-points): 9 to 13 s each on 16 vCPUs (AMD EPYC), summing to 88 s.", "r²SCAN+rVV10 single point, 2 runs (14 atoms, 25 k-points, cell with vacuum): 15 to 17 s each on 4 vCPUs (AMD EPYC).", "r²SCAN+rVV10 relaxation in a fixed cell, 4 runs (14 atoms, 25 k-points, cell with vacuum): from 9 s (5 steps) to 12 s (6 steps) on 16 vCPUs (AMD EPYC), summing to 41 s.", "r²SCAN+rVV10 single point with band energies, 3 runs (14 atoms, 25 k-points, cell with vacuum): from 13 s (bands at 28 k-points) to 19 s (bands at 77 k-points) on 16 vCPUs (AMD EPYC), summing to 45 s.", "HSE06 single point with band energies, 2 runs (18 k-points): 27 s (28 atoms, bands at 2 k-points) and 40 s (14 atoms, bands at 4 k-points, cell with vacuum) on 16 vCPUs (AMD EPYC).", "Together these used 66 vCPU-minutes."]}}